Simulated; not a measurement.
{"formula": "Sr3B6O11(OH)2", "space_group": "P-1", "property": "electric field gradients and quadrupole couplings", "method": {"name": "r²SCAN", "program": "dft", "known_error": "In our tests on 74 crystals, 83 quadrupole couplings of various elements lay typically 10% from the measured ones, and within 25% four times in five, though small ones can be far off."}, "notes": ["The gradients are for atoms at rest. Vzz is the tensor's principal value of largest size. A coupling is the size of eQVzz/h, for the isotope's tabulated quadrupole moment Q (Stone, IAEA, INDC(NDS)-0833, 2021). A site's number counts its element's sites in the structure's order.", "Our tests had no ²H. Where water or a CH₃, NH₃ or NH₄ group turns, a measured coupling is an average, and can be far smaller.", "The remaining notes are on the crystal's structure and ground state.", "The gap in r²SCAN is typically 20 to 30% too narrow, by our tests."], "caution": "Some of these results are doubtful; see the notes after them.", "structure": {"cell": {"a": 6.623, "b": 6.671, "c": 11.392, "alpha": 91.07, "beta": 94.46, "gamma": 93.24}, "sites": [["Sr", "2i", 0.0679, 0.3781, 0.2648], ["Sr", "2i", 0.3214, 0.2367, 0.9724], ["Sr", "2i", 0.3753, 0.7267, 0.4784], ["H", "2i", 0.2536, 0.6574, 0.9048], ["H", "2i", 0.486, 0.3577, 0.7454], ["B", "2i", 0.0531, 0.8541, 0.2766], ["B", "2i", 0.1158, 0.7795, 0.0652], ["B", "2i", 0.1767, 0.2361, 0.5596], ["B", "2i", 0.2646, 0.966, 0.7021], ["B", "2i", 0.3813, 0.979, 0.2016], ["B", "2i", 0.4595, 0.6613, 0.7719], ["O", "2i", 0.0121, 0.2752, 0.6253], ["O", "2i", 0.0114, 0.7287, 0.1639], ["O", "2i", 0.0346, 0.7247, 0.9575], ["O", "2i", 0.0584, 0.97, 0.7313], ["O", "2i", 0.2418, 0.3621, 0.4785], ["O", "2i", 0.2693, 0.8974, 0.2954], ["O", "2i", 0.2835, 0.0628, 0.5835], ["O", "2i", 0.3004, 0.8913, 0.0827], ["O", "2i", 0.3096, 0.7514, 0.6915], ["O", "2i", 0.3673, 0.1988, 0.1952], ["O", "2i", 0.3726, 0.5858, 0.8818], ["O", "2i", 0.4075, 0.0739, 0.7874], ["O", "2i", 0.4597, 0.5171, 0.2851]], "relaxed_in": "r²SCAN", "starting_structure": "a measured one from the Crystallography Open Database"}, "values": {"sites": {"Sr1": {"Vzz_1e21_V_per_m2": -4.69, "asymmetry": 0.25, "isotope": "87Sr", "quadrupole_coupling_size_MHz": 34.6, "highest_NQR_line_MHz": 5.73}, "Sr2": {"Vzz_1e21_V_per_m2": -6.66, "asymmetry": 0.58, "isotope": "87Sr", "quadrupole_coupling_size_MHz": 49.1, "highest_NQR_line_MHz": 7.96}, "Sr3": {"Vzz_1e21_V_per_m2": -4.91, "asymmetry": 0.46, "isotope": "87Sr", "quadrupole_coupling_size_MHz": 36.2, "highest_NQR_line_MHz": 5.93}, "H1": {"Vzz_1e21_V_per_m2": 2.85, "asymmetry": 0.1, "isotope": "2H", "quadrupole_coupling_size_MHz": 0.197, "highest_NQR_line_MHz": 0.153}, "H2": {"Vzz_1e21_V_per_m2": 3.82, "asymmetry": 0.09, "isotope": "2H", "quadrupole_coupling_size_MHz": 0.264, "highest_NQR_line_MHz": 0.204}, "B1": {"Vzz_1e21_V_per_m2": -0.69, "asymmetry": 0.44, "Vzz_axis": "at 33° to its shortest bond (to O)", "isotope": "11B", "quadrupole_coupling_size_MHz": 0.677, "highest_NQR_line_MHz": 0.349}, "B2": {"Vzz_1e21_V_per_m2": 2.5, "asymmetry": 0.49, "Vzz_axis": "at 89° to its shortest bond (to O)", "isotope": "11B", "quadrupole_coupling_size_MHz": 2.45, "highest_NQR_line_MHz": 1.28}, "B3": {"Vzz_1e21_V_per_m2": 2.56, "asymmetry": 0.49, "Vzz_axis": "at 89° to its shortest bond (to O)", "isotope": "11B", "quadrupole_coupling_size_MHz": 2.51, "highest_NQR_line_MHz": 1.3}, "B4": {"Vzz_1e21_V_per_m2": -0.54, "asymmetry": 0.47, "Vzz_axis": "at 24° to its shortest bond (to O)", "isotope": "11B", "quadrupole_coupling_size_MHz": 0.527, "highest_NQR_line_MHz": 0.273}, "B5": {"Vzz_1e21_V_per_m2": -0.47, "asymmetry": 0.96, "Vzz_axis": "at 25° to its shortest bond (to O)", "isotope": "11B", "quadrupole_coupling_size_MHz": 0.464, "highest_NQR_line_MHz": 0.265}, "B6": {"Vzz_1e21_V_per_m2": 0.32, "asymmetry": 0.27, "Vzz_axis": "at 83° to its shortest bond (to O)", "isotope": "11B", "quadrupole_coupling_size_MHz": 0.318, "highest_NQR_line_MHz": 0.161}, "O1": {"Vzz_1e21_V_per_m2": 8.13, "asymmetry": 0.13, "isotope": "17O", "quadrupole_coupling_size_MHz": 5.03, "highest_NQR_line_MHz": 1.5}, "O2": {"Vzz_1e21_V_per_m2": 7.59, "asymmetry": 0.44, "isotope": "17O", "quadrupole_coupling_size_MHz": 4.7, "highest_NQR_line_MHz": 1.36}, "O3": {"Vzz_1e21_V_per_m2": -6.24, "asymmetry": 0.4, "isotope": "17O", "quadrupole_coupling_size_MHz": 3.86, "highest_NQR_line_MHz": 1.12}, "O4": {"Vzz_1e21_V_per_m2": 8.92, "asymmetry": 0.69, "isotope": "17O", "quadrupole_coupling_size_MHz": 5.52, "highest_NQR_line_MHz": 1.54}, "O5": {"Vzz_1e21_V_per_m2": -6.46, "asymmetry": 0.44, "isotope": "17O", "quadrupole_coupling_size_MHz": 4.0, "highest_NQR_line_MHz": 1.16}, "O6": {"Vzz_1e21_V_per_m2": 9.0, "asymmetry": 0.88, "isotope": "17O", "quadrupole_coupling_size_MHz": 5.57, "highest_NQR_line_MHz": 1.5}, "O7": {"Vzz_1e21_V_per_m2": 7.46, "asymmetry": 0.51, "isotope": "17O", "quadrupole_coupling_size_MHz": 4.62, "highest_NQR_line_MHz": 1.32}, "O8": {"Vzz_1e21_V_per_m2": 7.3, "asymmetry": 0.24, "isotope": "17O", "quadrupole_coupling_size_MHz": 4.52, "highest_NQR_line_MHz": 1.34}, "O9": {"Vzz_1e21_V_per_m2": 8.76, "asymmetry": 0.61, "isotope": "17O", "quadrupole_coupling_size_MHz": 5.43, "highest_NQR_line_MHz": 1.53}, "O10": {"Vzz_1e21_V_per_m2": 8.78, "asymmetry": 0.69, "isotope": "17O", "quadrupole_coupling_size_MHz": 5.43, "highest_NQR_line_MHz": 1.51}, "O11": {"Vzz_1e21_V_per_m2": 10.3, "asymmetry": 0.85, "isotope": "17O", "quadrupole_coupling_size_MHz": 6.38, "highest_NQR_line_MHz": 1.73}, "O12": {"Vzz_1e21_V_per_m2": 7.91, "asymmetry": 0.85, "isotope": "17O", "quadrupole_coupling_size_MHz": 4.9, "highest_NQR_line_MHz": 1.33}, "O13": {"Vzz_1e21_V_per_m2": 12.1, "asymmetry": 0.69, "isotope": "17O", "quadrupole_coupling_size_MHz": 7.48, "highest_NQR_line_MHz": 2.08}}}, "ground_state": {"method": "r²SCAN", "program": "dft", "energy_above_hull_meV_per_atom": 0, "magnetic_order": "none"}, "notes_on_the_results": {"notes": ["By Löwdin's projections, B1's p orbital along the axis of Vzz holds 0.61 electrons, and the two across it 0.58 each on average; B2's p orbital along the axis of Vzz holds 0.55 electrons, and the two across it 0.63 each on average; B3's p orbital along the axis of Vzz holds 0.53 electrons, and the two across it 0.63 each on average. These counts move charge from anions to cations, so they compare only between sites with like neighbours, and to about 0.03 electron. In our tests an imbalance of under 0.2 electron followed the gradient poorly.", "Where the asymmetry is near 1, Vzz's sign and axis say little."]}, "run_times": {"this_property": ["r²SCAN single point with electric field gradients (48 atoms, 90 k-points): 26 s on 16 vCPUs (AMD EPYC).", "r²SCAN single point (48 atoms, 90 k-points): 36 s on 16 vCPUs (AMD EPYC).", "Together these used 17 vCPU-minutes."]}}